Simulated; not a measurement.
{"formula": "Ba3SrTi4O12", "space_group": "I4mm", "property": "barrier to an ion's migration", "of": {"ion": "O", "charge": -2, "mechanism": "vacancy", "path": "the easiest that leads in all three directions"}, "method": {"name": "r²SCAN in a supercell, on paths from nudged elastic bands in the learned potential PET-MAD", "program": "The DFT code, with UPET 0.3.1 and ASE 3.30 for the paths", "known_error": "For doubly charged ions in crystals without moments we have compared only four barriers with measurements, which plain r²SCAN missed by 0.1 to 0.3 eV, three of them too low."}, "notes": ["The barrier is the least energy, above the lowest form of one isolated vacancy, at which the hops that were found join into one network in three directions. The energy to make the vacancy, its binding to other defects, and zero-point motion are left out.", "The supercell has 80 atoms and repeats every 11.2 Å, with the crystal's lattice held. The vacancy is made by removing O²⁻, against a uniform background charge, so no polaron goes with it.", "The potential's own values come from structures that the learned potential PET-MAD relaxed and DFT didn't. The potential was trained on r²SCAN, and has no notion of charge.", "An element's sites are numbered in the order in which the structure lists them.", "Fixed settings of the search for hops, unless a run says otherwise: BFGS relaxes the defect's forms to 0.015 eV/Å or for 150 steps, whichever comes first. A band starts with 5 to 9 images between its ends, and has springs of 1 eV/Å² and the improved tangent. FIRE moves it to 0.3 eV/Å or for 25 steps, and then, with its top image climbing and looser limits for the others, to 0.04 eV/Å or for 80 steps. A band that passes a resting place is split there. A top image that hasn't settled is then moved on its own, by BFGS. A hop is given up if its ends relax to other places, if over 0.12 eV/Å is left on its top image, or if an atom jumps over 2.2 Å between images. In a larger cell BFGS relaxes each form and saddle to 0.01 eV/Å or for 110 steps, with a saddle kept from moving along its band. Any band still running 120 minutes into the search is stopped, and so is any relaxation at 180 minutes.", "Fixed settings of DFT's correction of a hop: it takes up to 10 quasi-Newton steps, which start from the potential's force constants and move no atom over 0.2 Å. They end once the next is predicted to change the energy by under 0.02 eV, or 0.06 after the last that is allowed, and that change is added. A saddle whose first forces reach 0.15 eV/Å (rms) is also tested by a step off it, if any step is left.", "The remaining notes are on the crystal's structure and ground state.", "The gap in r²SCAN is typically 20 to 30% too narrow, by our tests."], "caution": "Some of these results are doubtful; see the notes after them.", "values": {"barrier_in_all_three_directions_eV": 0.81, "hops_calculated_in_DFT": [{"between": "O1 and O2", "length_Å": 2.85, "direction": "along ⟨101⟩", "saddle_above_the_lowest_form_eV": 0.55}, {"between": "O1 and O2", "length_Å": 2.82, "direction": "along ⟨101⟩", "saddle_above_the_lowest_form_eV": 0.81}, {"between": "O2 and O3", "length_Å": 2.81, "direction": "along ⟨110⟩", "saddle_above_the_lowest_form_eV": 0.81}, {"between": "O1 and O3", "length_Å": 2.89, "direction": "along ⟨101⟩", "saddle_above_the_lowest_form_eV": 0.92}], "energy_above_the_lowest_form_eV": {"O1": 0.0, "O2": 0.08, "O3": 0.09}, "neighbours_of_the_moving_ion": {"at_the_limiting_saddle": "1 Ti at 1.75 Å and 2 Ba at 2.48 Å", "nearest_other_atom_there": "O at 2.62 Å", "nearest_Ti_there_had_they_not_moved": "1.43 Å", "nearest_Ti_when_it_is_on_its_lattice_site": "2 at 1.99 Å"}, "by_the_learned_potential_alone": {"barrier_in_all_three_directions_without_size_correction_eV": 0.93, "energies_along_the_limiting_hop_without_size_correction_eV": [0.0, 0.28, 0.75, 0.93, 0.75, 0.35, 0.13], "limiting_hop_bows_by_Å": 0.1}}, "structure": {"cell": {"a": 7.912, "c": 8.123}, "sites": [["Ba", "2a", 0, 0, 0], ["Ba", "4b", 0, 0.5, 0.0006], ["Sr", "2a", 0, 0, 0.5089], ["Ti", "8c", 0.2492, 0.2492, 0.2591], ["O", "8c", 0.2466, 0.2466, 0.4848], ["O", "8d", 0.2476, 0, 0.7399], ["O", "8d", 0.2492, 0, 0.2408]], "relaxed_in": "r²SCAN", "starting_structure": "an ordered model of a disordered alloy, made by putting other elements into a structure from the Materials Project or the Crystallography Open Database and relaxing it with the learned potential PET-OMat"}, "ground_state": {"method": "r²SCAN", "program": "dft", "energy_above_hull_meV_per_atom": 6, "magnetic_order": "none"}, "notes_on_the_results": {"notes": ["In PET-MAD the perfect supercell is slightly unstable: relaxed from small random shifts, its atoms end up to 0.07 Å from their sites, and its energy falls by 0.8 meV per atom, or 0.06 eV in all. The hops are those of the distorted supercell, with one of each kind standing for the rest.", "As the potential relaxes it in this supercell, without DFT, the vacancy is lowest at O1. It is 0.13 eV higher at O2 and 0.14 eV higher at O3.", "The barrier isn't corrected for the strain between the defect and its periodic copies, which is often worth 0.1 eV. The potential's correction, from a cell of 320 atoms (15.8 Å), wasn't applied, since its energies, on structures that it relaxed and DFT didn't, shift there against each other by up to 0.15 eV, which for an anion's vacancy may come from a change of its charge in the potential, and not from strain. By a sum over point charges, the charge's interaction with its copies makes the barrier too high by about 0.5 eV divided by the static permittivity, which wasn't calculated.", "On the potential's vacancy and saddle, r²SCAN found forces of 0.14 eV/Å (rms). Relaxing them in r²SCAN moved atoms by up to 0.09 Å. That took 6 steps for the vacancy and 1 step for the saddle.", "The easiest path takes 0.81 eV, by a calculation that rests partly on structures which only the potential relaxed.", "The saddle that limits the potential's easiest path in the larger cell lies there at 0.81 eV, against 0.96 eV in the supercell, so the cell's size may matter more than usual.", "In the supercell the potential has 0.96 eV for the saddle that limits its own easiest path, and on the same structures, with no atom moved, a second potential, PET-OMat, has 0.87 eV.", "The search follows a limited number of forms and hops, and can miss a lower path. Of 17 candidate hops, 7 were followed to a saddle."]}, "run_times": {"this_property": ["The learned potential PET-MAD, relaxations and nudged elastic bands for a vacancy's hops (79 atoms, at least 7 paths, minima and saddles relaxed again with 319 atoms): 8.8 min on 16 vCPUs (AMD EPYC).", "The learned potential PET-MAD, finite-difference Hessian to precondition DFT's steps, 7 runs (79 atoms): 76 s to 2.4 min each on 4 vCPUs (AMD EPYC), summing to 14 min.", "r²SCAN single point, 27 runs (79 atoms, 1 k-point, charged cell): 18 to 30 s each on 4 vCPUs (AMD EPYC), summing to 10 min.", "Together these used 4.0 vCPU-hours."]}}